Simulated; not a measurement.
{"material": "amorphous In₈₆Zn₁₄ oxide", "nominal_atomic_percent": {"In": 35.39, "O": 58.85, "Zn": 5.76}, "how_its_cells_were_made": "The learned potential PET-MAD-S 1.6 cooled 6 melts of about 102 atoms (starting temperature 3200 to 3400 K) at 71 to 640 K/ps, with its pressure corrected to DFT's, to 45% of their starting temperature, and then to 300 K in a few ps. VASP, in r²SCAN+rVV10 without spin, then relaxed each glass's atoms and volume at 0 K. Springs kept the hot anions from pairing. So fast a quench leaves more disorder than a real glass has, and the composition may really crystallise or unmix.", "cell": "Number 6 of 6. One cell's values scatter about the glass's.", "atoms_in_the_cell": {"In": 36, "O": 60, "Zn": 6}, "structure": {"method": "A learned potential's quench, last relaxed in r²SCAN+rVV10 by our DFT code.", "cubic_cell_side_angstrom": 11.045, "positions_angstrom": {"In": [[10.97, 9.39, 10.31], [2.93, 0.77, 0.81], [9.75, 3.57, 6.67], [2.94, 3.98, 0.4], [5.3, 8.59, 0.33], [0.93, 3.36, 3.26], [6.21, 4.39, 6.37], [6.7, 7.49, 4.61], [10.76, 6.35, 1.6], [11.0, 4.62, 9.52], [6.05, 2.18, 0.7], [8.89, 3.66, 0.9], [10.36, 0.51, 1.69], [3.82, 2.27, 8.62], [0.25, 1.55, 9.79], [7.81, 10.15, 6.13], [2.65, 6.95, 10.79], [0.58, 7.4, 7.93], [0.54, 10.82, 7.29], [0.99, 6.05, 5.01], [8.4, 9.36, 2.22], [7.52, 2.26, 8.87], [5.77, 7.74, 8.16], [3.28, 5.56, 7.96], [8.77, 6.69, 7.39], [10.52, 8.77, 4.62], [3.42, 10.02, 8.9], [9.96, 1.06, 4.77], [5.03, 10.46, 3.26], [3.99, 3.12, 3.52], [1.74, 9.0, 2.15], [8.11, 10.44, 9.65], [7.07, 1.95, 3.87], [3.17, 8.54, 5.53], [3.49, 6.35, 2.92], [8.22, 7.07, 10.57]], "O": [[4.13, 7.91, 9.59], [0.87, 8.0, 0.51], [9.58, 2.91, 8.71], [10.16, 4.33, 2.54], [0.36, 1.33, 3.34], [4.43, 9.07, 7.17], [1.99, 7.71, 3.85], [10.09, 2.11, 0.4], [1.56, 6.1, 9.22], [9.76, 7.88, 9.15], [3.99, 10.31, 10.9], [10.49, 6.7, 3.71], [1.4, 3.28, 10.08], [5.87, 3.26, 8.08], [6.4, 0.12, 4.95], [1.78, 5.59, 1.22], [7.63, 0.29, 7.83], [1.39, 9.19, 8.64], [7.26, 6.22, 8.83], [0.11, 1.73, 6.49], [2.45, 2.6, 1.9], [8.22, 5.08, 6.09], [9.84, 10.38, 5.92], [8.63, 0.53, 3.04], [10.24, 10.91, 9.0], [1.99, 0.84, 8.61], [5.63, 3.23, 4.8], [6.32, 6.49, 0.47], [10.47, 5.37, 7.71], [4.69, 0.51, 8.13], [5.07, 6.04, 7.0], [7.23, 5.8, 3.63], [3.57, 7.85, 1.43], [10.82, 9.63, 2.75], [8.53, 2.43, 5.33], [6.28, 9.41, 2.01], [4.13, 2.27, 10.76], [8.97, 7.5, 1.4], [6.87, 8.77, 9.87], [7.15, 1.0, 10.51], [7.15, 3.68, 10.59], [0.21, 4.1, 5.23], [7.25, 3.29, 2.17], [10.44, 7.5, 6.24], [4.51, 4.63, 2.05], [4.7, 7.64, 4.22], [8.27, 8.83, 4.26], [2.91, 10.64, 2.56], [2.91, 3.63, 7.38], [2.2, 6.84, 6.57], [2.46, 4.84, 3.96], [1.34, 9.87, 5.55], [2.55, 2.15, 4.66], [0.97, 0.05, 0.32], [3.85, 10.48, 4.94], [9.73, 5.37, 10.97], [7.26, 8.12, 6.64], [5.23, 1.44, 2.54], [9.25, 10.12, 0.4], [4.0, 5.13, 9.97]], "Zn": [[9.05, 5.31, 3.97], [6.39, 5.25, 2.0], [4.99, 0.0, 6.38], [5.96, 5.12, 10.0], [1.66, 2.86, 6.2], [2.11, 0.3, 4.33]]}}, "density": {"method": "The volume that VASP's r²SCAN+rVV10 gave after the learned potential's quench.", "known_error": "It was 4% from the measured density (root mean square) in 45 oxide glasses and dense films.", "g_per_cm3": 6.76}, "thermal_conductivity": {"method": "Calculated by the harmonic theory of Allen and Feldman, in r²SCAN+rVV10 without spin, by our plane-wave PAW DFT code. That relaxed the cell's atoms again at its volume, to 0.003 eV/Å, and found its force constants by perturbation theory, at 500 eV and Γ. They were interpolated to 4×4×4 wavevectors, with the long-ranged forces of the Born charges. A mode's diffusivity sums its couplings to the others by the heat flux, and we gave that sum's delta function a Gaussian's standard deviation of 0.92 meV, which is four spacings of the lower half of the modes. The modes have Bose–Einstein statistics, and the structure is frozen at every temperature. Anharmonicity, the long free paths of sound waves, any electrons' heat and a film's interfaces are left out.", "known_error": "It usually reads low, and it failed its check on films. For about 55 bulk oxide glasses at room temperature, it gave a median 0.8 of the measured value, and 0.65 to 1.1 for eight in ten. About a quarter of those were measured as diffusivities, which we multiplied by our own heat capacities. For 19 oxide and nitride films the median was 0.8 too, but that range was 0.5 to 1.6, and it predicted the changes between one laboratory's films no better than assuming none. In–Zn and In–Ga–Zn oxides read 0.45 to 0.75, and no oxide of Hf or Zr could be checked. Other temperatures are nearly unchecked, and the cold values can be much lower still, as Si₃N₄'s was at 100 K.", "at_300_k_w_per_m_k": 0.828, "along_x_y_and_z_at_300_k_w_per_m_k": [0.822, 0.791, 0.871], "by_temperature_w_per_m_k": {"100 K": 0.475, "150 K": 0.62, "200 K": 0.718, "250 K": 0.784, "300 K": 0.828, "400 K": 0.881, "500 K": 0.908, "600 K": 0.924}}, "dielectric_response": {"method": "Perturbation theory in r²SCAN+rVV10 by our DFT code, on a shifted 2×2×2 mesh, with the ions' part from the harmonic modes at Γ. One soft mode can dominate that part in a cell.", "known_error": "These weren't themselves checked against measurements. In 356 oxide cells both constants were a median 2% above those of a method in VASP, whose static constant erred by about 25% against measured oxides. That one was 1.6 to 1.8 times too high for five of nine films with much La or Zr, and only 0.4 to 0.6 of the four highest measured constants, those of Nb₂O₅, SrTa₂O₆, LaLuO₃ and a bismuth borate.", "electronic_dielectric_constant": 4.64, "static_dielectric_constant": 15.3, "mean_born_charges_e": {"In": 3.27, "O": -2.18, "Zn": 2.17}}, "notes_on_the_results": {"remarks": ["3 of the 6 melts showed Bragg peaks at first, and ended amorphous only when cooled again, faster."]}, "run_times": ["r²SCAN+rVV10 relaxation, perturbation theory with a field and Allen–Feldman sums in our DFT code (102 atoms): 789 s on 16 vCPUs (AMD EPYC)."]}